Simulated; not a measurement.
{"case": "F as an interstitial at the interface of TiSi(101) on Si(001)", "method": "The results below are calculated by density functional theory, and not measured. Each follows the name of its functional. The learned potential PET-MAD relaxed 267 starting structures. From its lowest, the roomiest holes and displacements of the best, r²SCAN in our DFT code (PAW, 500 eV, Gaussian smearing of 0.1 eV) relaxed 34 to 0.02 eV/Å on a shifted 3×3 k-mesh, and gave the listed sites' values on 6×6. The slab has a dipole correction. Its two ends are held, at the distance that PET-MAD's relaxation or else the clean cell gave, unless r²SCAN's stress across it was over 0.3 GPa and so reset that. HSE06, also in our DFT code, ran on the whole cell at r²SCAN's structures. Its value is its difference from r²SCAN on 4×4, added to r²SCAN's. Taking that on 3×3 instead moves the energies and shifts that are given by up to 0.02 eV. For 4 of HSE06's sites our DFT code warned that a state with a gap or unpaired electrons might lie lower, which wasn't pursued. Band edges are the bulk crystal's in the same functional, placed in the cell by the potential at its atoms. For the lower density, only each region's lowest site, and any undistorted rival of a distorted one, were relaxed again by r²SCAN in a wider cell, with spin where they had it and values on 3×3. The meshes leave a change of under about 0.03 eV between the densities unresolved. A site has spin only where a moment is given. Nothing has spin–orbit coupling.", "check_against_measurements": "This method failed its check against measurements: r²SCAN missed 14 segregation and partition energies at silicides and germanides by 0.46 eV (root mean square), against 0.28 eV for guessing zero, though nearly all of those rest on one study each and about half weren't at equilibrium. Its shifts at the lowest site missed 22 measured changes in the effective barrier, mostly at unknown densities of dopant, by 0.26 eV, against 0.29 eV for guessing no change, and had the right sign for only 11 of the 15 that were 0.1 eV or more. No measurement tested the segregation energy from the semiconductor's interior, which site is lowest, the barriers themselves, or any value in HSE06 or at the lower density.", "numerical_checks": "In 24 cases at contacts, r²SCAN single points in VASP came within 0.08 eV of our DFT code's for one segregation energy each and any shift, and a finer k-mesh moved those by up to 0.04 eV. A longer search found no lower site for that energy but for a form of Se in Si that only a dense sheet can take. A slab thinner by a fifth moved four dopants' energies at one contact by up to 0.07 eV from the semiconductor's interior and 0.13 eV from the metal's.", "limits": "This is one ordered interface at 0 K, with one dopant atom in each cell. It has no steps, dislocations, vacancies, clusters or second phases, which can dominate a real sample, and nothing tests whether so much of the dopant would dissolve.", "interface": "Calculated figures here are r²SCAN's, unless another method is named. TiSi (FeB type, space group Pnma, with a = 6.51, b = 3.63 and c = 4.99 Å before straining) is laid with its (101) face on Si(001), and its [0 1 0] direction along the semiconductor's [1 −1 0]. The semiconductor has r²SCAN's own lattice, and the contact is strained to fit it, by +6.0% along that direction and −6.1% across it. This orientation was picked because it fits a small cell, and needn't be the one in which a real film grows. The Si ends in a plane of 4 Si, with 2 bonds between those atoms. The next plane has 4 Si and 2 Ti, and the one over it 4 Si and 2 Ti. The bonds from the semiconductor to the contact, up to 1.2 times the sum of the covalent radii, are 8 Si–Ti of 2.70 to 2.83 Å and 2 Si–Si of 2.55 Å. The slab has 30 Å of the semiconductor under 13 Å of the contact. The contact's far face is held on the strained crystal's sites, and is bare. Hydrogen closes every bond of the semiconductor's far face. The learned potential PET-MAD searched over where each crystal ends and how the two lie, with single atoms of Ti and Si added or removed, and r²SCAN relaxed 10 of its lowest structures. The lowest of those was taken. Short anneals with that potential then found no lower arrangement of the same atoms. The search may have missed a lower structure, and kept only abrupt ones, so any mixing or further reaction of the two crystals is left out. The structure wasn't compared with a measured one.", "definitions": "The segregation energy is that of the cell with F on the lowest site found at the interface, less that with it on the lowest found in one side's interior, both as an interstitial. It is negative where the dopant prefers the interface, which reaches from about 2.7 Å under the boundary to 4.0 Å over it. The boundary is the height at which Si, below, meets TiSi. The energies in sites count from that lowest site at the interface. Every cell is neutral and has one dopant, so in an interior too the dopants form a sheet. Its carriers can pass to the other side, 1 to 2 nm away, so that reference isn't a bulk crystal's at a set Fermi level. The shift is the doped cell's barrier for electrons less the clean cell's, from the electrostatic potential at the deep atoms of each side, so that it includes any band bending in the first 1 to 2 nm. The barrier for holes changes by as much the other way. A barrier lies between the Fermi level and a band edge of bulk Si, and is negative where the Fermi level is in that band. F was also tried in place of Si or Ti, with DFT only where the potential put that near the lowest. Sites that replace different atoms are compared at the chemical potentials that the crystals Si and TiSi set.", "warnings": ["Some of these results are doubtful; see the notes after them."], "dopant_density_in_1e14_per_cm2": 1.69, "segregation_energy_eV": {"from the interior of Si": {"r2SCAN": -1.35, "HSE06": -1.36}, "from the interior of TiSi": {"r2SCAN": -1.92, "HSE06": -2.12}}, "electron_barrier_shift_eV": {"r2SCAN": 0.02, "HSE06": 0.02}, "lowest_site_at_the_interface": {"relaxed_in": "r2SCAN", "place": "the interface", "sort": "as an interstitial", "height_over_the_boundary_A": -0.5, "neighbours": "1 Si at 1.74 Å and 1 Ti at 2.13 Å"}, "partition_energy_eV": {"inside TiSi less inside Si": {"r2SCAN": 0.58, "HSE06": 0.76}}, "barriers_eV": {"r2SCAN": {"clean": {"for electrons": 0.44, "for holes": 0.34}, "doped": {"for electrons": 0.46, "for holes": 0.32}}, "HSE06": {"clean": {"for electrons": 0.6, "for holes": 0.56}, "doped": {"for electrons": 0.62, "for holes": 0.54}}}, "at_a_lower_density_in_r2SCAN": {"dopant_density_in_1e14_per_cm2": 0.84, "segregation_energy_eV": {"from the interior of Si": -1.25, "from the interior of TiSi": -1.99}, "electron_barrier_shift_eV": 0.0, "neighbours_at_the_interface": "1 Si at 1.73 Å and 1 Ti at 2.14 Å"}, "over_all_sorts_of_site_in_r2SCAN": {"lowest_sort": {"at the interface": "as an interstitial", "inside Si": "as an interstitial", "inside TiSi": "in place of Si"}, "segregation_energy_eV": {"from the interior of Si": -1.35, "from the interior of TiSi": -1.13}, "electron_barrier_shift_eV": 0.02}, "sites": [{"relaxed_in": "r2SCAN", "place": "the interior of Si", "sort": "as an interstitial", "height_over_the_boundary_A": -16.6, "neighbours": "2 Si at 1.76 to 1.77 Å", "counts_as_the_interface": false, "energy_eV": {"r2SCAN": 1.35, "HSE06": 1.36}, "raises_the_upper_ends_levels_against_the_lowers_by_eV": {"r2SCAN": 0.53}}, {"relaxed_in": "r2SCAN", "place": "the interface", "sort": "as an interstitial", "height_over_the_boundary_A": -1.7, "neighbours": "2 Si at 1.70 to 1.96 Å", "counts_as_the_interface": true, "energy_eV": {"r2SCAN": 0.34}, "electron_barrier_shift_eV": {"r2SCAN": -0.21}}, {"relaxed_in": "r2SCAN", "place": "the interface", "sort": "as an interstitial", "height_over_the_boundary_A": -1.3, "neighbours": "2 Si at 1.74 to 1.97 Å", "largest_move_of_another_atom_A": 0.7, "counts_as_the_interface": true, "energy_eV": {"r2SCAN": 0.04, "HSE06": 0.07}, "electron_barrier_shift_eV": {"r2SCAN": -0.03, "HSE06": -0.05}}, {"relaxed_in": "r2SCAN", "place": "the interface", "sort": "as an interstitial", "height_over_the_boundary_A": -1.1, "neighbours": "1 Si at 1.67 Å", "counts_as_the_interface": true, "energy_eV": {"r2SCAN": 0.3}, "electron_barrier_shift_eV": {"r2SCAN": 0.12}}, {"relaxed_in": "r2SCAN", "place": "the interface", "sort": "as an interstitial", "height_over_the_boundary_A": -0.5, "neighbours": "1 Si at 1.74 Å and 1 Ti at 2.13 Å", "counts_as_the_interface": true, "energy_eV": {"r2SCAN": 0.0, "HSE06": 0.0}, "electron_barrier_shift_eV": {"r2SCAN": 0.02, "HSE06": 0.02}}, {"relaxed_in": "r2SCAN", "place": "the interior of TiSi", "sort": "in place of Si", "height_over_the_boundary_A": 7.9, "neighbours": "3 Ti at 1.98 to 2.22 Å", "replaces_atom": 132, "moved_off_that_site_A": 0.9, "counts_as_the_interface": false, "energy_eV": {"r2SCAN": 1.13}}, {"relaxed_in": "r2SCAN", "place": "the interior of TiSi", "sort": "as an interstitial", "height_over_the_boundary_A": 8.2, "neighbours": "1 Si at 1.81 Å and 3 Ti at 2.05 to 2.22 Å", "counts_as_the_interface": false, "energy_eV": {"r2SCAN": 1.92, "HSE06": 2.12}}], "change_in_an_electrons_potential_energy": {"about": "In r²SCAN, with the dopant on that lowest site: the median over the other atoms in slices of 4 Å, against the deep atoms of Si.", "height_over_the_boundary_A": [-30, -27, -22, -18, -14, -10, -6, -2, 2, 6, 10, 13], "eV": [0.0, 0.0, 0.0, 0.0, 0.0, 0.0, 0.0, 0.0, -0.02, -0.02, -0.02, -0.02]}, "structures": {"about": "Cartesian positions in Å, both relaxed in r²SCAN. The doped one has the lowest site at the interface, and began from PET-MAD's relaxed structure. Atoms count from 1.", "cell": [[7.6993, 0.0, 0.0], [0.0, 7.6993, 0.0], [0.0, 0.0, 58.937]], "boundary_z": 38.38, "held_atoms": [1, 2, 9, 10, 17, 18, 25, 26, 33, 34, 35, 36, 37, 38, 39, 40, 143, 144, 146, 147, 148, 149, 154, 155, 157, 158, 159, 160], "clean": ["Si 3.558 3.859 7.873", "Si 3.905 5.785 9.158", "Si 5.826 1.935 10.518", "Si 5.789 3.859 11.877", "Si 0.015 0.010 13.238", "Si 0.017 1.935 14.599", "Si 1.942 5.784 15.960", "Si 1.942 0.009 17.321", "Si 3.558 0.010 7.871", "Si 3.905 1.934 9.159", "Si 5.826 5.784 10.518", "Si 5.789 0.010 11.878", "Si 0.015 3.859 13.238", "Si 0.017 5.784 14.599", "Si 1.942 1.934 15.960", "Si 1.942 3.859 17.322", "Si 7.407 3.860 7.876", "Si 0.057 5.785 9.161", "Si 1.977 1.935 10.519", "Si 1.940 3.860 11.879", "Si 3.865 0.010 13.239", "Si 3.867 1.935 14.600", "Si 5.792 5.784 15.960", "Si 5.792 0.009 17.321", "Si 7.407 0.011 7.877", "Si 0.057 1.935 9.160", "Si 1.977 5.784 10.519", "Si 1.940 0.010 11.879", "Si 3.865 3.859 13.239", "Si 3.867 5.784 14.600", "Si 5.792 1.934 15.960", "Si 5.792 3.859 17.322", "H 2.086 3.859 7.664", "H 4.129 3.859 6.501", "H 2.086 0.010 7.659", "H 4.132 0.010 6.502", "H 0.270 3.860 6.501", "H 5.933 3.861 7.679", "H 5.932 0.012 7.684", "H 0.266 0.010 6.500", "Si 3.867 3.859 18.683", "Si 3.867 5.784 20.044", "Si 5.792 1.933 21.404", "Si 5.792 3.858 22.764", "Si 0.018 0.009 24.129", "Si 0.018 1.936 25.489", "Si 1.943 5.779 26.847", "Si 1.943 0.006 28.202", "Si 3.868 3.860 29.581", "Si 3.867 0.009 18.682", "Si 3.867 1.933 20.043", "Si 5.792 5.784 21.405", "Si 5.792 0.009 22.767", "Si 0.018 3.857 24.124", "Si 0.018 5.780 25.487", "Si 1.943 1.936 26.850", "Si 1.943 3.859 28.217", "Si 3.868 0.005 29.560", "Si 0.018 3.859 18.683", "Si 0.018 5.784 20.044", "Si 1.942 1.933 21.404", "Si 1.942 3.858 22.764", "Si 3.867 0.009 24.129", "Si 3.867 1.936 25.489", "Si 5.792 5.779 26.847", "Si 5.792 0.006 28.202", "Si 0.018 3.860 29.581", "Si 0.018 0.009 18.682", "Si 0.018 1.933 20.043", "Si 1.942 5.784 21.405", "Si 1.942 0.009 22.767", "Si 3.867 3.857 24.124", "Si 3.867 5.780 25.487", "Si 5.792 1.936 26.850", "Si 5.792 3.859 28.217", "Si 0.018 0.005 29.560", "Si 3.868 5.793 30.936", "Si 5.792 1.918 32.286", "Si 5.792 3.852 33.621", "Si 0.018 0.026 35.060", "Si 0.018 1.956 36.416", "Si 1.943 4.908 37.554", "Si 3.868 1.921 30.927", "Si 5.792 5.797 32.298", "Si 5.792 0.013 33.684", "Si 0.018 3.820 34.972", "Si 0.018 5.747 36.340", "Si 1.943 2.476 37.736", "Si 0.018 5.793 30.936", "Si 1.943 1.918 32.286", "Si 1.943 3.851 33.621", "Si 3.868 0.026 35.060", "Si 3.868 1.956 36.416", "Si 5.793 4.908 37.555", "Si 0.018 1.921 30.927", "Si 1.943 5.797 32.299", "Si 1.943 0.013 33.684", "Si 3.868 3.820 34.972", "Si 3.868 5.747 36.341", "Si 5.792 2.475 37.736", "Ti 0.018 6.099 39.031", "Ti 1.943 6.933 41.613", "Ti 1.943 2.291 40.561", "Si 0.018 0.567 40.462", "Si 1.943 4.845 40.227", "Si 1.943 0.226 38.945", "Si 0.018 3.559 39.370", "Ti 0.018 1.436 42.909", "Ti 1.943 5.262 44.535", "Ti 0.018 4.492 41.888", "Si 0.018 3.557 44.438", "Si 1.943 0.146 44.112", "Si 1.943 3.149 42.990", "Si 0.018 6.550 43.343", "Ti 3.868 6.099 39.031", "Ti 5.792 6.933 41.613", "Ti 5.793 2.291 40.560", "Si 3.868 0.567 40.462", "Si 5.793 4.845 40.227", "Si 5.792 0.225 38.945", "Si 3.868 3.559 39.371", "Ti 3.868 1.436 42.909", "Ti 5.793 5.262 44.535", "Ti 3.867 4.492 41.888", "Si 3.868 3.557 44.438", "Si 5.793 0.146 44.111", "Si 5.793 3.149 42.990", "Si 3.868 6.550 43.343", "Ti 1.943 2.208 45.552", "Ti 0.018 4.408 46.861", "Ti 0.018 7.451 45.845", "Si 1.943 6.110 46.969", "Si 0.018 1.820 47.286", "Ti 5.792 2.208 45.552", "Ti 3.868 4.408 46.861", "Ti 3.868 7.451 45.845", "Si 5.793 6.110 46.969", "Si 3.868 1.820 47.286", "Ti 1.943 5.149 49.510", "Ti 1.943 0.538 48.501", "Si 0.018 6.525 48.433", "Si 1.943 3.115 48.041", "Ti 0.018 7.388 50.852", "Ti 1.943 3.520 52.437", "Ti 0.018 2.761 49.760", "Si 0.018 1.816 52.369", "Si 1.943 6.098 52.033", "Si 1.943 1.393 50.919", "Si 0.018 4.810 51.255", "Ti 5.793 5.149 49.510", "Ti 5.793 0.538 48.501", "Si 3.868 6.525 48.433", "Si 5.793 3.115 48.040", "Ti 3.868 7.388 50.852", "Ti 5.793 3.520 52.437", "Ti 3.868 2.761 49.760", "Si 3.868 1.816 52.369", "Si 5.793 6.098 52.033", "Si 5.793 1.393 50.919", "Si 3.868 4.810 51.255"], "doped": ["Si 3.558 3.859 7.770", "Si 3.905 5.785 9.055", "Si 5.825 1.933 10.416", "Si 5.786 3.858 11.776", "Si 0.011 0.007 13.138", "Si 0.011 1.932 14.500", "Si 1.935 5.780 15.861", "Si 1.933 0.005 17.223", "Si 3.558 0.010 7.768", "Si 3.905 1.934 9.056", "Si 5.825 5.783 10.416", "Si 5.786 0.008 11.777", "Si 0.011 3.857 13.137", "Si 0.011 5.781 14.500", "Si 1.935 1.931 15.862", "Si 1.933 3.855 17.224", "Si 7.407 3.860 7.773", "Si 0.057 5.785 9.058", "Si 1.976 1.933 10.417", "Si 1.937 3.858 11.777", "Si 3.861 0.007 13.139", "Si 3.861 1.932 14.500", "Si 5.785 5.780 15.862", "Si 5.783 0.005 17.223", "Si 7.407 0.011 7.774", "Si 0.057 1.935 9.057", "Si 1.977 5.783 10.417", "Si 1.937 0.008 11.778", "Si 3.861 3.857 13.138", "Si 3.861 5.781 14.500", "Si 5.785 1.931 15.862", "Si 5.783 3.855 17.224", "H 2.086 3.859 7.561", "H 4.129 3.859 6.398", "H 2.086 0.010 7.556", "H 4.132 0.010 6.399", "H 0.270 3.860 6.398", "H 5.933 3.861 7.576", "H 5.932 0.012 7.581", "H 0.266 0.010 6.397", "Si 3.857 3.854 18.586", "Si 3.855 5.779 19.947", "Si 5.779 1.926 21.309", "Si 5.777 3.851 22.668", "Si 0.002 0.001 24.036", "Si 0.000 1.929 25.395", "Si 1.922 5.768 26.754", "Si 1.918 -0.004 28.106", "Si 3.845 3.849 29.494", "Si 3.857 0.004 18.584", "Si 3.855 1.927 19.947", "Si 5.779 5.778 21.309", "Si 5.777 0.002 22.674", "Si 0.002 3.849 24.028", "Si -0.001 5.770 25.392", "Si 1.923 1.929 26.758", "Si 1.921 3.850 28.129", "Si 3.844 -0.007 29.458", "Si 0.008 3.854 18.587", "Si 0.006 5.779 19.948", "Si 1.930 1.926 21.309", "Si 1.928 3.851 22.669", "Si 3.852 0.001 24.038", "Si 3.850 1.929 25.398", "Si 5.775 5.768 26.757", "Si 5.775 -0.003 28.110", "Si -0.003 3.852 29.499", "Si 0.008 0.004 18.585", "Si 0.006 1.928 19.947", "Si 1.930 5.778 21.310", "Si 1.928 0.002 22.674", "Si 3.852 3.850 24.031", "Si 3.850 5.771 25.395", "Si 5.775 1.929 26.760", "Si 5.773 3.850 28.131", "Si -0.001 -0.004 29.472", "Si 3.842 5.789 30.843", "Si 5.758 1.896 32.190", "Si 5.743 3.838 33.505", "Si -0.017 0.010 34.997", "Si 0.026 1.987 36.321", "Si 1.930 4.943 37.473", "Si 3.839 1.901 30.829", "Si 5.763 5.797 32.208", "Si 5.763 0.005 33.611", "Si -0.024 3.782 34.823", "Si -0.018 5.658 36.203", "Si 1.954 2.572 37.672", "Si -0.002 5.788 30.855", "Si 1.925 1.898 32.203", "Si 1.932 3.838 33.527", "Si 3.842 0.031 35.001", "Si 3.873 1.964 36.365", "Si 5.772 4.907 37.509", "Si -0.004 1.910 30.844", "Si 1.926 5.793 32.218", "Si 1.914 0.003 33.620", "Si 3.849 3.818 34.901", "Si 3.861 5.747 36.280", "Si 5.810 2.479 37.685", "Ti -0.065 6.104 38.973", "Ti 1.945 6.939 41.573", "Ti 1.950 2.290 40.503", "Si 0.019 0.575 40.507", "Si 1.933 4.865 40.159", "Si 2.143 0.279 38.931", "Si 0.003 3.579 39.331", "Ti 0.002 1.443 42.918", "Ti 1.952 5.268 44.524", "Ti 0.057 4.504 41.868", "Si 0.026 3.569 44.435", "Si 1.947 0.155 44.099", "Si 1.946 3.128 42.977", "Si 0.034 6.552 43.342", "Ti 3.877 6.131 39.011", "Ti 5.811 6.921 41.638", "Ti 5.816 2.317 40.554", "Si 3.922 0.593 40.549", "Si 5.771 4.858 40.240", "Si 5.758 0.263 39.004", "Si 3.879 3.581 39.335", "Ti 3.902 1.450 42.948", "Ti 5.797 5.273 44.536", "Ti 3.826 4.503 41.881", "Si 3.872 3.571 44.437", "Si 5.803 0.145 44.124", "Si 5.800 3.186 42.974", "Si 3.870 6.560 43.338", "Ti 1.948 2.215 45.547", "Ti 0.021 4.413 46.860", "Ti 0.030 7.452 45.845", "Si 1.948 6.110 46.965", "Si 0.021 1.824 47.283", "Ti 5.798 2.218 45.542", "Ti 3.870 4.413 46.860", "Ti 3.866 7.452 45.846", "Si 5.795 6.116 46.966", "Si 3.871 1.824 47.283", "Ti 1.944 5.151 49.510", "Ti 1.945 0.540 48.499", "Si 0.021 6.527 48.432", "Si 1.946 3.118 48.040", "Ti 0.018 7.388 50.852", "Ti 1.943 3.520 52.437", "Ti 0.019 2.761 49.758", "Si 0.018 1.816 52.369", "Si 1.943 6.098 52.034", "Si 1.943 1.393 50.920", "Si 0.018 4.810 51.255", "Ti 5.796 5.152 49.509", "Ti 5.796 0.541 48.500", "Si 3.870 6.527 48.433", "Si 5.795 3.118 48.037", "Ti 3.868 7.388 50.852", "Ti 5.793 3.520 52.437", "Ti 3.870 2.760 49.759", "Si 3.868 1.816 52.369", "Si 5.793 6.098 52.034", "Si 5.793 1.393 50.920", "Si 3.868 4.810 51.255", "F 0.857 7.643 37.816"]}, "notes_on_the_results": {"warnings": ["Inside TiSi, r²SCAN puts F 0.80 eV lower in place of Si, so the main value from there isn't counted from its lowest site."]}, "run_times": ["r²SCAN relaxation in our DFT code, 43 runs (160 to 321 atoms): 150 to 672 s each on 16 vCPUs (AMD EPYC, Intel Xeon).", "search of the dopant's sites with the learned potential PET-MAD (160 atoms): 711 s on 16 vCPUs (AMD EPYC).", "r²SCAN single point in our DFT code, 25 runs (2 to 321 atoms): 3 to 740 s each on 16 vCPUs (AMD EPYC).", "HSE06 single point in our DFT code, 9 runs (160 to 161 atoms): 282 to 502 s each on 32 vCPUs (AMD EPYC).", "run in our DFT code that needed a larger machine (161 atoms): 578 s on 32 vCPUs (AMD EPYC).", "HSE06 single point in our DFT code (161 atoms): 799 s on 60 vCPUs (Intel Xeon).", "r²SCAN band edges of a bulk crystal in our DFT code, 2 runs (2 atoms): 5 s each on 16 vCPUs (AMD EPYC).", "HSE06 band edges of a bulk crystal in our DFT code (2 atoms): 7 s on 16 vCPUs (AMD EPYC)."]}